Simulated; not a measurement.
{"formula": "YbNi4Tl", "space_group": "F-43m", "property": "relaxed structure and formation energy", "method": {"name": "r²SCAN", "program": "our DFT code", "known_error": "On magnetic metals in our tests, it missed measured formation enthalpies by 0.08 eV per atom and volumes by 2% on average. Its competing phases and elements may have used any of our builds. Put on one zero, their energies agreed within 0.13 meV per atom in nine of ten, but about one magnetic run in fifty ended in another state."}, "notes": ["A learned potential took the relaxation's first steps, and DFT finished it. No distortion of lower symmetry was looked for, except any that an order of spins or orbitals brings, so the crystal may be unstable against one.", "The values with spin–orbit coupling rest on a further run, with no atom moved and the spins started along c. All the others leave it out. In our tests on six compounds, our DFT code and VASP differed by 0.01 eV per atom on average in the coupling's effect on the formation energy.", "The hull is built from a list of measured and predicted phases of these elements, in the same method. Most of those were relaxed by a learned potential and then loosely by DFT, which in a few left the potential's cell as it was.", "In our tests the cohesive energies of 22 transition metals missed by 0.4 eV per atom on average, and a compound carries its elements' errors in proportion.", "Without spin–orbit coupling, which lowers free atoms of Tl, Pb, Bi and Po, the cohesive energy is too high.", "The states at the Fermi level are averaged over about 0.1 eV.", "The formation energy is relative to fcc Yb, ferromagnetic fcc Ni and hcp Tl.", "Our list of phases has no other structure of this formula, so none was compared.", "r²SCAN binds trivalent Yb too weakly, by about 0.6 eV for each Yb atom beyond its usual error, and divalent YbCl₂ by 0.4, in our tests against measurement. It also puts Yb's filled 4f levels too high, which narrows the gap of a compound of divalent Yb or closes it."], "caution": "Some of these results are doubtful; see the notes after them.", "structure": {"cell": {"a": 6.99}, "sites": [["Yb", "4a", 0, 0, 0], ["Ni", "16e", 0.6243, 0.6243, 0.6243], ["Tl", "4c", 0.25, 0.25, 0.25]], "relaxed_in": "r²SCAN", "before_relaxation": {"source": "a calculated one from the Alexandria database", "space_group": "F-43m", "cell": {"a": 7.018}, "sites": [["Yb", "4a", 0, 0, 0], ["Ni", "16e", 0.6247, 0.6247, 0.6247], ["Tl", "4c", 0.25, 0.25, 0.25]]}}, "values": {"formation_energy_eV_per_atom": -0.176, "energy_above_hull_meV_per_atom": 24, "cohesive_energy_eV_per_atom": 3.96, "band_gap_eV": 0.0, "states_at_fermi_level_per_eV_per_atom": 0.81, "unenhanced_sommerfeld_coefficient_mJ_per_K2_per_mol_of_atoms": 1.9, "density_g_per_cm3": 11.91, "volume_Å3_per_atom": 14.23, "magnetic_order": "ferromagnetic", "kind_of_order_is_decided_in_this_method": false, "net_moment_μB_per_formula_unit": 0.84, "formation_energy_with_spin_orbit_eV_per_atom": -0.205, "band_gap_with_spin_orbit_eV": 0.0, "states_at_fermi_level_with_spin_orbit_per_eV_per_atom": 1.37, "dimensions_of_bonding": 3, "is_polar": false, "nearest_neighbours_Å": {"Ni–Ni": 2.46, "Ni–Tl": 2.9, "Yb–Ni": 2.9}, "neighbours": {"Yb": "12 Ni at 2.90 Å and 4 Tl at 3.03 Å", "Ni": "6 Ni (3 at 2.46 and 3 at 2.49 Å), 3 Tl at 2.90 Å and 3 Yb at 2.90 Å [icosahedron]", "Tl": "12 Ni at 2.90 Å and 4 Yb at 3.03 Å"}, "lowest_mixture_of_other_formulas": [{"formula": "YbNi5", "space_group": "P6/mmm", "share_of_atoms": 0.8, "formation_energy_eV_per_atom": -0.203}, {"formula": "YbTl3", "space_group": "Pm-3m", "share_of_atoms": 0.133, "formation_energy_eV_per_atom": -0.286, "structure_is_from": "the Materials Project"}, {"formula": "Tl", "share_of_atoms": 0.067}], "energy_above_that_mixture_meV_per_atom": 24}, "notes_on_the_results": {"notes": ["The magnetic order is undecided, since the lowest states are too close to rank with confidence. DFT often gives a metal weak moments that the real one lacks, so this one's may not be real.", "Spin–orbit coupling's change in the states at the Fermi level is so large that it may come from a sharp peak in the density of states, and is then unreliable."]}, "run_times": {"relaxation_and_ground_state": ["The learned potential PET-OMat, first guess at the structure, which DFT may not use (6 atoms): 8 s on 4 vCPUs (AMD EPYC).", "Our DFT code, r²SCAN single point (6 atoms, 5×5×5 k-mesh, spin-polarised): 1.9 min on 4 vCPUs (Intel Xeon).", "Our DFT code, r²SCAN relaxation, 2 runs (6 atoms, 432 k-points, spin-polarised, 4 steps): 28 to 33 s each on 4 vCPUs (Intel Xeon).", "Our DFT code, r²SCAN single point, 8 runs: from 11 s (6 atoms, 8×8×8 k-mesh, light settings) to 1.7 min (12 atoms, 256 k-points, spin-polarised, light settings) on 4 vCPUs (Intel Xeon), summing to 5.8 min.", "Our DFT code, r²SCAN single point (12 atoms, 256 k-points, spin-polarised, light settings): 28 s on 16 vCPUs (Intel Xeon).", "Our DFT code, r²SCAN single point with band energies (6 atoms, 1,024 k-points, bands at 96 k-points, spin-polarised): 47 s on 4 vCPUs (Intel Xeon).", "Our DFT code, r²SCAN single point with density of states (6 atoms, 6×6×6 k-mesh, 12×12×12 k-mesh for the density of states, spin-polarised): 27 s on 4 vCPUs (Intel Xeon).", "Our DFT code, r²SCAN+SOC single point with density of states (6 atoms, 6×6×6 k-mesh, 12×12×12 k-mesh for the density of states): 34 s on 16 vCPUs (Intel Xeon).", "Together these used 57 vCPU-minutes."]}}